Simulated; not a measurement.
{"formula": "C6ON4", "space_group": "P2_1/c", "property": "spin–orbit splittings at the band edges", "method": {"name": "r²SCAN with spin–orbit coupling", "program": "dft", "known_error": "In our tests on 11 semiconductors with no atom heavier than tellurium, r²SCAN's split-off energies were typically 5% under the measured ones (in Carrier and Wei, arXiv:cond-mat/0403409), while its gaps are usually too narrow, and its spin splittings have had only one test against measurement (Sakano et al., arXiv:1205.3005)."}, "notes": ["The bands, and so the gap, were made self-consistent with spin–orbit coupling, with no atom moved.", "The crystal has an inversion, which with time reversal keeps every level twofold, so no band's spins are split.", "The remaining notes are on the crystal's structure and ground state.", "In a crystal of molecules, the gap in r²SCAN+rVV10 was typically 35 to 45% narrower than by G₀W₀ in our tests."], "structure": {"cell": {"a": 9.422, "b": 5.87, "c": 12.031, "beta": 112.84}, "sites": [["C", "4e", 0.0851, 0.1856, 0.3613], ["C", "4e", 0.2237, 0.0518, 0.393], ["C", "4e", 0.2314, 0.6588, 0.957], ["C", "4e", 0.2394, 0.2041, 0.2018], ["C", "4e", 0.3049, 0.0603, 0.3066], ["C", "4e", 0.3838, 0.643, 0.7948], ["O", "4e", 0.3642, 0.1726, 0.4205], ["N", "4e", 0.0264, 0.7086, 0.673], ["N", "4e", 0.1817, 0.1775, 0.6204], ["N", "4e", 0.2422, 0.6676, 0.5042], ["N", "4e", 0.4447, 0.69, 0.2894]], "relaxed_in": "r²SCAN+rVV10", "starting_structure": "a measured one from the Crystallography Open Database"}, "values": {"r²SCAN_gap_without_the_coupling_eV": 4.75, "r²SCAN_gap_with_the_coupling_eV": 4.75, "valence_top_at": "Γ", "conduction_bottom_at": "Γ", "valence_spin_splitting_meV": 0, "valence_spin_splitting_coefficient_α_eV_Å": 0, "conduction_spin_splitting_meV": 0, "conduction_spin_splitting_coefficient_α_eV_Å": 0}, "ground_state": {"method": "r²SCAN+rVV10", "program": "dft", "energy_above_hull_meV_per_atom": 761, "magnetic_order": "none"}, "notes_on_the_results": {"notes": ["Without the coupling, neither edge is a threefold level that lies clear of the other bands, so no split-off energy is given.", "The remaining notes are on the crystal's structure and ground state.", "Its volume ends 6% smaller than in the measured structure from which it began. The calculation leaves out thermal and zero-point expansion."]}, "run_times": {"this_property": ["r²SCAN single point, 2 runs (44 atoms): 40 s (72 k-points) and 59 s (18 k-points) on 4 vCPUs.", "r²SCAN single point with band energies, 2 runs (44 atoms, 18 k-points): 11 s (bands at 5 k-points) and 37 s (bands at 55 k-points) on 4 vCPUs.", "r²SCAN+SOC single point with band energies (44 atoms, 18 k-points, with a search for the band edges over many further k-points): 18 s on 16 vCPUs (AMD EPYC).", "Together these used 15 vCPU-minutes."]}}